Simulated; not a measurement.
{"material": "amorphous SiO₂/largely crystalline HfO₂ with an oxide layer of 50% Ce and 50% Dy", "family": "dipole layers between amorphous silica and largely crystalline hafnia", "design": {"dopant": "Ce", "codopant": "Dy", "share": 50}, "added_cations_1e14_per_cm2": {"Ce": 3.63, "Dy": 3.63}, "method": "Learned potentials made this structure. NEP89 quenched the two films, and PET-MAD relaxed them, and then, with every mass set to 25 u, melted the middle of the stack at 5000 K, held it at 3200 K for 4.5 ps, cooled it to 1400 K in 9 ps and then to 100 K, and relaxed it. r²SCAN in our DFT code at 500 eV (PAW, Γ point, dipole correction) then relaxed it for up to 12 steps, towards 0.12 eV/Å. Atoms tagged 0 stayed where the potentials put them, and those tagged 2 moved as one body. The undoped stacks' and crystalline oxides' values were calculated beforehand in our DFT code, with the same PAW files. A threshold shift is the vacuum step of a blank, which is the same stack with a layer of HfO₂, less this stack's. The learned potential is poor for open 4f shells, so it melted Y in place of Dy, and only the DFT relaxation tells the two apart. There Dy is trivalent, with its 4f electrons held in the core, so their levels are left out of the gap.", "check_against_measurements": "This method missed its check: for six elements, differences between mean shifts were 0.32 V off, where 0.25 was allowed and predicting no change gives 0.44. That supports a large change's direction, and not its size. The other quantities are unchecked. No measured shift was compared for Ce. Measured with Dy alone, in other stacks: about −0.25 V from a 1 nm cap, of which an unknown share reached the interface (Van Elshocht et al., Journal of Vacuum Science and Technology B 27, 209, 2009).", "limits": "There is no silicon channel, gate metal or fixed charge, and the layer was put at the interface by hand. The potentials have no explicit long-range electrostatics. PET-MAD's energies favour large dipoles more than r²SCAN's do, so it probably exaggerates differences between layers. The slab's free faces can set its gap. The melt's height is fixed by an assumed volume for each oxide, which the added thickness mostly repeats.", "note": "This is one small glass. Its step scatters from glass to glass by 0.6 to 1.2 V, depending on the layer, so only the mean of many is a prediction. A state's shares are as our DFT code divides it among the atoms, and another division would give other shares.", "caution": "Some of these results are doubtful; see the notes after them.", "zero_of_the_shifts": "The blank only adds HfO₂ to HfO₂, which should shift nothing, yet its vacuum step lies 0.26 ± 0.05 V from that of the stack with no layer, for an unknown cause. So the zero of these shifts is unsure by about that much, and those from the blank were mostly more negative than the measured ones.", "threshold_shift_of_all_cells_V": {"mean": -0.493, "standard_error": 0.064, "cells": 121, "mean_from_the_stack_with_no_layer": -0.224}, "r2SCAN": {"vacuum_step_hafnia_less_silica_eV": -0.051, "slab_gap_eV": 1.363, "highest_filled_state_shares": {"Si": 0.0, "O": 0.95, "Hf": 0.04, "Dy": 0.0, "Ce": 0.0}, "lowest_empty_state_shares": {"Si": 0.0, "O": 0.04, "Hf": 0.0, "Dy": 0.0, "Ce": 0.96}, "threshold_shift_V": -1.458, "largest_force_left_eV_per_angstrom": 0.118, "dopants": {"Ce": {"effective_coordination_number": 4.69, "oxygen_bond_angstrom": 2.198, "share_of_its_oxygens_on_Si": 0.06, "share_of_its_oxygens_on_Hf": 0.89}, "Dy": {"effective_coordination_number": 5.08, "oxygen_bond_angstrom": 2.224, "share_of_its_oxygens_on_Si": 0.11, "share_of_its_oxygens_on_Hf": 0.83}}, "Si_O_Si_bridges": 46, "oxygens_on_one_Si": 4, "O_O_bonds": 0}, "structure_from_the_learned_potentials": {"cell_angstrom": [10.5, 10.5, 30.0], "elements": "Si O O O O O O Si O Si O O Si O Si Si O O O O O O O Si O Si Si Si O Si O O Si O Si O O O Si Si O O O O O O Si Si O O O O O O Si Si O O O O O Si Si O O O O Si O Si O Si O Hf Hf O Hf Hf Hf O O Hf Hf O O Hf Hf O Hf O O O O O O O Hf O Hf Hf O O O Hf O O O O O O Hf O O Hf O O O Hf O O O Hf O O O Hf O Hf O O O O O O O Hf Hf O Hf Hf O O O O O O Dy O Ce O Dy O Dy Ce O O O Ce O Dy O O Ce O O O", "tags": "0001010101010001011001101010100111000001011010011110001100101100101111101222212122212212112121222111122122112211111112222221122111212121122121111111111111111111111111", "positions_angstrom": [[4.192, 7.309, 6.56], [10.113, 2.678, 7.236], [5.676, 0.878, 5.438], [5.351, 4.475, 12.139], [7.445, 2.252, 6.943], [5.412, 7.229, 12.698], [2.158, 2.069, 6.714], [6.157, 8.418, 11.81], [2.629, 6.923, 6.332], [2.179, 2.538, 12.807], [1.363, 6.406, 8.66], [3.257, 5.948, 12.804], [7.486, 5.762, 8.894], [6.693, 7.176, 8.781], [5.198, 10.013, 6.257], [8.852, 0.235, 10.021], [8.448, 8.192, 6.693], [7.668, 5.432, 10.46], [9.776, 6.938, 10.521], [10.499, 6.681, 6.293], [5.989, 3.708, 5.57], [3.958, 3.065, 10.349], [1.469, 8.191, 10.529], [3.377, 1.341, 7.51], [9.73, 7.109, 18.844], [1.363, 6.176, 7.033], [2.107, 10.268, 13.274], [5.959, 2.256, 6.32], [6.032, 9.801, 12.631], [1.162, 3.162, 7.396], [6.44, 9.789, 7.278], [8.766, 5.849, 12.836], [0.844, 6.727, 10.176], [10.419, 10.381, 10.404], [8.837, 1.728, 7.541], [5.156, 6.067, 6.2], [8.263, 9.516, 9.096], [6.666, 4.734, 7.94], [5.213, 7.354, 9.398], [1.676, 5.521, 12.859], [4.788, 8.552, 5.654], [5.98, 1.881, 11.593], [4.618, 6.19, 10.376], [4.737, 2.256, 7.42], [8.077, 0.385, 11.422], [1.644, 3.34, 8.952], [6.424, 5.077, 6.346], [6.827, 0.749, 12.394], [9.105, 0.046, 15.375], [3.795, 2.499, 12.886], [1.701, 1.296, 13.753], [8.926, 6.031, 8.211], [8.643, 1.626, 9.148], [3.774, 10.405, 6.926], [4.826, 2.988, 11.73], [8.501, 6.494, 11.419], [4.245, 7.67, 8.158], [7.83, 5.786, 5.846], [5.367, 8.62, 10.415], [1.404, 4.589, 6.709], [2.483, 10.269, 11.671], [1.043, 9.564, 11.228], [8.938, 6.659, 6.7], [8.978, 0.225, 6.928], [0.634, 9.473, 12.88], [2.813, 1.052, 9.007], [1.305, 5.612, 11.259], [2.529, 2.4, 9.922], [1.673, 2.258, 11.288], [4.642, 5.929, 11.998], [7.66, 7.889, 11.596], [8.029, 9.513, 7.486], [4.317, 1.677, 20.747], [9.578, 1.543, 24.136], [4.331, 9.376, 23.034], [0.832, 7.937, 24.559], [6.08, 1.541, 24.136], [9.613, 0.493, 20.364], [9.578, 6.792, 24.134], [7.88, 1.564, 20.502], [2.58, 8.259, 22.742], [7.828, 9.379, 23.038], [2.58, 6.789, 24.131], [4.353, 4.392, 20.854], [0.826, 5.496, 24.501], [0.83, 4.125, 23.033], [6.081, 5.755, 20.414], [7.824, 5.499, 24.508], [2.619, 0.576, 20.48], [0.799, 9.618, 20.922], [7.831, 2.691, 24.562], [9.729, 9.639, 18.817], [6.08, 3.011, 22.746], [9.76, 3.751, 15.08], [7.831, 7.94, 24.562], [4.329, 7.937, 24.56], [7.828, 4.129, 23.036], [0.819, 6.294, 13.956], [9.548, 5.705, 20.409], [6.061, 0.531, 20.408], [2.449, 7.108, 18.699], [2.58, 3.009, 22.741], [4.328, 2.688, 24.56], [9.243, 5.611, 14.759], [7.825, 0.25, 24.51], [9.568, 0.29, 22.551], [5.892, 7.026, 18.526], [5.997, 9.62, 18.935], [0.832, 2.687, 24.56], [2.575, 0.285, 22.549], [2.569, 5.83, 20.477], [4.923, 0.707, 15.792], [1.135, 3.308, 17.063], [4.379, 3.14, 19.153], [1.627, 3.944, 13.319], [4.284, 9.614, 20.838], [2.903, 9.475, 14.385], [0.83, 9.375, 23.034], [9.578, 8.264, 22.746], [6.075, 0.288, 22.55], [0.826, 0.246, 24.503], [4.33, 4.126, 23.033], [2.576, 5.535, 22.549], [4.317, 6.923, 20.55], [7.885, 9.604, 20.822], [6.08, 6.789, 24.135], [6.074, 5.538, 22.548], [4.275, 8.403, 19.069], [7.822, 4.432, 20.897], [0.846, 6.927, 20.775], [4.33, 0.246, 24.506], [7.766, 6.9, 20.456], [6.081, 8.262, 22.747], [4.218, 3.838, 17.132], [9.567, 5.539, 22.549], [6.964, 0.548, 15.709], [0.825, 8.33, 19.334], [9.579, 3.013, 22.746], [2.58, 1.54, 24.133], [0.845, 3.141, 19.178], [4.329, 5.495, 24.505], [6.732, 9.089, 15.926], [9.685, 4.37, 18.921], [0.83, 4.395, 20.904], [3.978, 8.992, 17.087], [5.867, 1.825, 18.804], [2.546, 5.119, 16.885], [7.163, 1.242, 13.856], [3.165, 0.481, 16.874], [4.162, 6.416, 15.933], [7.857, 2.984, 18.9], [2.529, 4.478, 18.992], [4.792, 8.39, 15.204], [10.047, 2.041, 16.234], [1.094, 0.093, 16.355], [6.109, 4.444, 18.873], [7.518, 5.579, 15.622], [7.845, 8.364, 18.85], [9.786, 7.277, 15.903], [5.832, 5.412, 16.86], [7.854, 2.021, 16.784], [0.86, 1.66, 20.638], [0.003, 9.018, 15.249], [2.485, 9.715, 18.956], [2.721, 1.858, 18.771], [9.86, 1.796, 18.611]]}, "structure_after_r2SCAN": {"cell_angstrom": [10.5, 10.5, 30.0], "elements": "Si O O O O O O Si O Si O O Si O Si Si O O O O O O O Si O Si Si Si O Si O O Si O Si O O O Si Si O O O O O O Si Si O O O O O O Si Si O O O O O Si Si O O O O Si O Si O Si O Hf Hf O Hf Hf Hf O O Hf Hf O O Hf Hf O Hf O O O O O O O Hf O Hf Hf O O O Hf O O O O O O Hf O O Hf O O O Hf O O O Hf O O O Hf O Hf O O O O O O O Hf Hf O Hf Hf O O O O O O Dy O Ce O Dy O Dy Ce O O O Ce O Dy O O Ce O O O", "tags": "0001010101010001011001101010100111000001011010011110001100101100101111101222212122212212112121222111122122112211111112222221122111212121122121111111111111111111111111", "positions_angstrom": [[4.192, 7.309, 6.56], [10.113, 2.678, 7.236], [5.676, 0.878, 5.438], [5.349, 4.457, 12.11], [7.445, 2.252, 6.943], [5.522, 7.191, 12.605], [2.158, 2.069, 6.714], [6.236, 8.432, 11.756], [2.629, 6.923, 6.332], [2.276, 2.494, 12.818], [1.363, 6.406, 8.66], [3.32, 6.058, 12.802], [7.486, 5.762, 8.894], [6.693, 7.176, 8.781], [5.198, 10.013, 6.257], [8.899, 0.232, 10.006], [8.448, 8.192, 6.693], [7.685, 5.44, 10.454], [9.834, 6.942, 10.477], [10.499, 6.681, 6.293], [5.989, 3.708, 5.57], [3.965, 3.077, 10.313], [1.548, 8.18, 10.492], [3.377, 1.341, 7.51], [9.894, 6.45, 18.572], [1.363, 6.176, 7.033], [2.191, 10.188, 13.23], [5.959, 2.256, 6.32], [6.092, 9.841, 12.493], [1.162, 3.162, 7.396], [6.44, 9.789, 7.278], [8.905, 5.838, 12.754], [0.904, 6.72, 10.187], [10.477, 10.364, 10.328], [8.837, 1.728, 7.541], [5.156, 6.067, 6.2], [8.263, 9.516, 9.096], [6.666, 4.734, 7.94], [5.213, 7.354, 9.398], [1.758, 5.53, 12.877], [4.788, 8.552, 5.654], [6.062, 1.907, 11.452], [4.614, 6.168, 10.335], [4.737, 2.256, 7.42], [8.19, 0.418, 11.431], [1.644, 3.34, 8.952], [6.424, 5.077, 6.346], [6.872, 0.784, 12.309], [8.979, -0.277, 15.124], [3.892, 2.405, 12.828], [1.81, 1.224, 13.744], [8.926, 6.031, 8.211], [8.643, 1.626, 9.148], [3.774, 10.405, 6.926], [4.875, 2.966, 11.664], [8.563, 6.5, 11.373], [4.245, 7.67, 8.158], [7.83, 5.786, 5.846], [5.385, 8.615, 10.394], [1.404, 4.589, 6.709], [2.527, 10.288, 11.609], [1.11, 9.563, 11.163], [8.938, 6.659, 6.7], [8.978, 0.225, 6.928], [0.714, 9.42, 12.809], [2.813, 1.052, 9.007], [1.372, 5.607, 11.274], [2.532, 2.403, 9.925], [1.7, 2.282, 11.307], [4.681, 5.919, 11.949], [7.747, 7.91, 11.564], [8.029, 9.513, 7.486], [4.457, 1.034, 20.472], [9.73, 0.88, 23.845], [4.482, 8.714, 22.744], [0.984, 7.275, 24.269], [6.231, 0.879, 23.846], [9.755, -0.165, 20.083], [9.73, 6.13, 23.844], [8.025, 0.896, 20.262], [2.732, 7.597, 22.452], [7.98, 8.717, 22.748], [2.732, 6.127, 23.841], [4.497, 3.761, 20.57], [0.978, 4.834, 24.211], [0.981, 3.463, 22.743], [6.213, 5.146, 20.143], [7.976, 4.836, 24.218], [2.765, -0.084, 20.212], [0.94, 8.964, 20.634], [7.982, 2.029, 24.271], [9.898, 9.001, 18.5], [6.232, 2.349, 22.456], [9.927, 3.55, 15.013], [7.983, 7.278, 24.272], [4.481, 7.275, 24.27], [7.98, 3.466, 22.746], [0.866, 6.292, 13.956], [9.71, 5.059, 20.128], [6.203, -0.114, 20.124], [2.579, 6.454, 18.366], [2.732, 2.347, 22.451], [4.479, 2.026, 24.27], [9.187, 5.313, 14.653], [7.976, -0.413, 24.22], [9.719, -0.372, 22.26], [6.032, 6.432, 18.19], [6.155, 9.002, 18.621], [0.984, 2.025, 24.269], [2.727, -0.377, 22.259], [2.719, 5.195, 20.204], [4.887, 0.592, 15.763], [1.328, 2.581, 16.796], [4.53, 2.517, 18.89], [1.825, 3.946, 13.346], [4.426, 8.965, 20.517], [3.145, 9.348, 14.164], [0.982, 8.713, 22.743], [9.73, 7.601, 22.456], [6.227, -0.374, 22.26], [0.978, -0.416, 24.213], [4.481, 3.464, 22.743], [2.728, 4.872, 22.258], [4.456, 6.3, 20.214], [8.052, 8.932, 20.506], [6.232, 6.127, 23.845], [6.225, 4.876, 22.258], [4.432, 7.801, 18.73], [7.984, 3.789, 20.603], [1.011, 6.286, 20.496], [4.482, -0.416, 24.216], [7.912, 6.249, 20.153], [6.232, 7.6, 22.456], [4.299, 3.276, 16.91], [9.719, 4.876, 22.259], [6.863, 0.289, 15.502], [0.974, 7.681, 19.05], [9.731, 2.351, 22.456], [2.732, 0.878, 23.843], [0.987, 2.479, 18.934], [4.481, 4.833, 24.214], [6.591, 8.828, 15.371], [9.856, 3.742, 18.606], [0.956, 3.741, 20.623], [4.069, 8.543, 16.792], [6.032, 1.211, 18.556], [2.624, 4.539, 16.673], [7.114, 1.286, 13.787], [3.122, -0.013, 16.601], [4.191, 5.849, 15.743], [7.985, 2.399, 18.738], [2.636, 3.826, 18.746], [4.745, 7.826, 14.922], [10.046, 1.656, 16.0], [1.03, -0.445, 15.912], [6.236, 3.842, 18.604], [7.384, 5.079, 15.167], [8.018, 7.718, 18.562], [9.434, 6.981, 15.823], [5.87, 4.798, 16.597], [7.903, 1.707, 16.552], [0.999, 1.003, 20.362], [-0.226, 8.628, 14.985], [2.585, 9.088, 18.664], [2.858, 1.226, 18.519], [9.955, 1.172, 18.342]]}, "notes_on_the_results": {"known_limit": "Where our DFT code holds a lanthanide's 4f shell in the core, it uses pslibrary's PAW files with an added f projector. That projector was set by agreement with VASP, so a repeat in VASP isn't wholly independent. "}, "run_times": ["melt and quench of 2 cells with the learned potential PET-MAD, 64 runs (166 atoms): 2,069 to 6,482 s each on 4 vCPUs (AMD EPYC, Intel Xeon).", "r²SCAN relaxation in our DFT code, 128 runs (166 atoms): 449 to 12,205 s each on 16 vCPUs (AMD EPYC, Intel Xeon).", "HSE06 single point in our DFT code, 3 runs (166 atoms): 586 to 864 s each on 16 vCPUs (AMD EPYC, Intel Xeon)."]}